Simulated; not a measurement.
{"formula": "CsKSiTe2Se", "space_group": "C2/m", "property": "electric field gradients and quadrupole couplings", "method": {"name": "r²SCAN+rVV10", "program": "dft", "known_error": "In our tests on 74 crystals, 83 quadrupole couplings of various elements lay typically 10% from the measured ones, and within 25% four times in five, though small ones can be far off."}, "notes": ["The gradients are for atoms at rest. Vzz is the tensor's principal value of largest size. A coupling is the size of eQVzz/h, for the isotope's tabulated quadrupole moment Q (Stone, IAEA, INDC(NDS)-0833, 2021). A site's number counts its element's sites in the structure's order.", "Spin–orbit coupling is left out, which can move the gradients at and beside Te. In our tests it moved some heavy elements' by next to nothing, and Bi's in Bi₂Se₃ by over half.", "The remaining notes are on the crystal's structure and ground state.", "Without spin–orbit coupling, a narrow gap in r²SCAN+rVV10 of a compound of Sb, Te, Hg or Tl can be too wide as well as too narrow."], "values": {"sites": {"Cs": {"Vzz_1e21_V_per_m2": 5.25, "asymmetry": 0.24, "isotope": "133Cs", "quadrupole_coupling_size_MHz": 0.435, "highest_NQR_line_MHz": 0.093}, "K": {"Vzz_1e21_V_per_m2": -1.08, "asymmetry": 0.27, "Vzz_axis": "at 26° to its shortest bond (to Se)", "isotope": "39K", "quadrupole_coupling_size_MHz": 1.57, "highest_NQR_line_MHz": 0.794}, "Si": {"Vzz_1e21_V_per_m2": -2.99, "asymmetry": 0.67}, "Te1": {"Vzz_1e21_V_per_m2": -47.2, "asymmetry": 0.56}, "Te2": {"Vzz_1e21_V_per_m2": 53.4, "asymmetry": 0.1}, "Se": {"Vzz_1e21_V_per_m2": 30.8, "asymmetry": 0.21}}}, "structure": {"cell": {"a": 14.433, "b": 7.596, "c": 10.358, "beta": 125.69}, "sites": [["Cs", "4i", 0.179, 0, 0.8047], ["K", "4i", 0.4047, 0, 0.6317], ["Si", "4i", 0.1267, 0, 0.1963], ["Te", "4g", 0, 0.2486, 0], ["Te", "4i", 0.3157, 0, 0.2466], ["Se", "4i", 0.1257, 0, 0.4093]], "relaxed_in": "r²SCAN+rVV10", "starting_structure": "a calculated one from the Open Quantum Materials Database"}, "ground_state": {"method": "r²SCAN+rVV10", "program": "dft", "energy_above_hull_meV_per_atom": 31, "magnetic_order": "none"}, "run_times": {"this_property": ["r²SCAN+rVV10 single point with electric field gradients (12 atoms, 96 k-points): 17 s on 16 vCPUs (Intel Xeon)."]}}